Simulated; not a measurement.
{"formula": "BaSi2B2O8", "space_group": "Pnma", "property": "Seebeck coefficient against doping and temperature", "of": {"carriers": "electrons"}, "method": {"name": "Boltzmann equation at a constant relaxation time, on HSE06's bands with spin–orbit coupling, as our own script fitted them to its levels and r²SCAN's", "program": "The DFT code and BoltzTraP2 26.3.1", "known_error": "In our only tests with gaps over 1 eV in r²SCAN, on three oxides and TiCoSb, whose gaps reach 2.2 eV, it fell short of all 14 measured coefficients, typically by a third. Our checks add no k-points between the lines that a note describes, so a value can occasionally be off by several times what they show, above all where many bands cross near an edge, as in a supercell."}, "notes": ["Each mass is that of one parabolic band with as many electrons and the same conductivity or Seebeck coefficient.", "The values without an axis are for grains of all orientations side by side.", "While one sign of carrier conducts, the coefficient depends on how the relaxation time changes with energy, and not on its length. The second set of values has scattering in proportion to the density of states, which in doped crystals missed measurements by more, nearly always falling short, and sometimes had the wrong sign.", "The highest power factor is sought among the dopings of 10¹⁷ to 10²¹ per cm³ that give the coefficient the carriers' own sign, and leave the Fermi level within 0.5 eV of the gap.", "Doping only moves the Fermi level in the static crystal's bands, which is crude at 10²¹ per cm³. Phonon drag and polarons are left out, and whether the crystal can be so doped or so heated isn't calculated.", "The remaining notes are on the crystal's structure and ground state.", "The gap in r²SCAN is typically 20 to 30% too narrow, by our tests."], "structure": {"cell": {"a": 8.162, "b": 8.205, "c": 9.065}, "sites": [["Ba", "4c", 0.1118, 0.25, 0.0825], ["Si", "8d", 0.0739, 0.0668, 0.6891], ["B", "8d", 0.2278, 0.0868, 0.4106], ["O", "4c", 0.2887, 0.25, 0.3782], ["O", "4c", 0.4973, 0.25, 0.8113], ["O", "8d", 0.0692, 0.0649, 0.3387], ["O", "8d", 0.1475, 0.0305, 0.8524], ["O", "8d", 0.2199, 0.0487, 0.5692]], "relaxed_in": "r²SCAN", "starting_structure": "a measured one from the Crystallography Open Database"}, "values": {"net_doping_per_cm3": [1e+18, 1e+19, 1e+20, 1e+21], "seebeck_coefficient_microvolt_per_K": {"300 K": [-409, -218, -71, null], "600 K": [-499, -303, -128, null], "900 K": [-552, -356, -171, null]}, "seebeck_coefficient_with_scattering_by_density_of_states_microvolt_per_K": {"300 K": [-364, -176, -45, null], "600 K": [-451, -256, -89, null], "900 K": [-501, -305, -124, null]}, "seebeck_coefficient_by_axis_microvolt_per_K": {"a": {"300 K": [-409, -218, -72, null], "600 K": [-500, -304, -129, null], "900 K": [-554, -357, -172, null]}, "b": {"300 K": [null, -217, -70, null], "600 K": [-498, -302, -127, null], "900 K": [-551, -354, -169, null]}, "c": {"300 K": [-409, -217, -71, null], "600 K": [-499, -303, -128, null], "900 K": [-552, -355, -170, null]}}, "conductivity_over_relaxation_time_1e18_per_ohm_m_s": {"300 K": [0.053, 0.53, 5.1, null], "600 K": [0.052, 0.51, 5.0, null], "900 K": [0.05, 0.49, 4.8, null]}, "conductivity_over_relaxation_time_by_axis_1e18_per_ohm_m_s": {"a": {"300 K": [0.058, 0.58, 5.6, null], "600 K": [0.057, 0.56, 5.5, null], "900 K": [0.055, 0.55, 5.3, null]}, "b": {"300 K": [null, 0.5, 4.7, null], "600 K": [0.048, 0.48, 4.6, null], "900 K": [0.046, 0.46, 4.4, null]}, "c": {"300 K": [0.052, 0.51, 4.9, null], "600 K": [0.05, 0.5, 4.8, null], "900 K": [0.048, 0.48, 4.6, null]}}, "fermi_level_above_the_conduction_band_bottom_eV": {"300 K": [-0.06, 0.01, 0.14, null], "600 K": [-0.17, -0.05, 0.13, null], "900 K": [-0.31, -0.12, 0.1, null]}, "conductivity_mass_in_electron_masses": {"300 K": [0.53, 0.53, 0.55, null], "600 K": [0.55, 0.55, 0.57, null], "900 K": [0.57, 0.57, 0.59, null]}, "seebeck_mass_in_electron_masses": {"300 K": [0.52, 0.52, 0.53, null], "600 K": [0.52, 0.52, 0.53, null], "900 K": [0.53, 0.53, 0.53, null]}, "highest_power_factor_over_relaxation_time_1e10_W_per_m_K2_s": {"300 K": 3.0, "600 K": 8.1, "900 K": 14}, "doping_at_that_power_factor_per_cm3": {"300 K": 3e+19, "600 K": 9e+19, "900 K": 2e+20}, "seebeck_coefficient_at_that_power_factor_microvolt_per_K": {"300 K": -132, "600 K": -138, "900 K": -139}, "gap_of_these_bands_eV": 7.52}, "ground_state": {"method": "r²SCAN", "program": "dft", "energy_above_hull_meV_per_atom": 0, "magnetic_order": "none"}, "notes_on_the_results": {"notes": ["The bands are r²SCAN's, corrected by a fit to HSE06's own levels at 35 k-points. Near the edges the fit misses a point that is left out of it by about 1 meV, on average.", "The bands have a gap of 7.52 eV, against a gap of 6.38 eV in r²SCAN with spin–orbit coupling.", "Within 0.3 eV of their bottom, the conduction bands have minima at Γ (one valley).", "The sums count the calculated bands' states within 1.2 eV of the band edges, with BoltzTraP2's limit on the Fermi function's argument (fd._FD_XMAX) set to 60. For the second set, our script finds the mean squared velocity at each energy in bins of 0.005 meV, on up to eight randomly shifted k-meshes.", "BoltzTraP2 interpolated the bands from 219 k-points that symmetry leaves distinct, and misses further points near the edges by about 1 meV. The crystal's lattice planes lie up to 9.1 Å apart, so each k-point near a band edge was put on a line of 12 across the zone, at right angles to those planes. As a check, the sums were repeated with lines of half as many, and with a Fourier series that is smoother from one line to the next, each time with other random shifts. That changes the given tables of Seebeck coefficients and conductivities by 5% or less, with a coefficient's size taken as at least 86 μV/K and at most 500. Any that it changes by over 5%, or doesn't give, is null, as is an axis's coefficient wherever its conductivity is. So is any mass or power factor that rests on one, or itself changes by over 10%, or whose best doping isn't settled.", "A Seebeck coefficient is also null where the Fermi level would lie over 0.5 eV beyond the gap, which wasn't calculated."]}, "run_times": {"this_property": ["r²SCAN+SOC single point with band energies, 5 runs (52 atoms, 3×3×3 k-mesh): from 65 s (bands at 5 k-points) to 2.2 min (bands at 31 k-points) on 16 vCPUs, summing to 8.6 min.", "Gaussian-process model of a hybrid's correction to the bands, 3 runs: 1 s each on 4 vCPUs, summing to 3 s.", "HSE06+SOC single point with band energies, 5 runs (52 atoms, 8 k-points, bands at 6 k-points, light settings): 3.8 to 8.6 min each on 16 vCPUs (Intel Xeon), summing to 31 min.", "r²SCAN+SOC single point with band energies, 3 runs (52 atoms, 3×3×3 k-mesh): from 83 s (bands at 50 k-points) to 2.8 min (bands at 51 k-points) on 16 vCPUs (Intel Xeon), summing to 6.6 min.", "BoltzTraP2, band interpolation and Boltzmann transport, 3 runs (52 atoms, 26 bands): from 22 s to 28 s (both of those: 219 irreducible k-points) on 4 vCPUs (AMD EPYC), summing to 76 s.", "BoltzTraP2, band interpolation and search for valleys (52 atoms, 26 bands, 74 irreducible k-points): 3 s on 4 vCPUs (AMD EPYC).", "Together these used 12 vCPU-hours."]}}